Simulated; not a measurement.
{"formula": "SrMgIn", "space_group": "C2/m", "property": "electric field gradients and quadrupole couplings", "method": {"name": "r²SCAN", "program": "dft", "known_error": "In our tests on 74 crystals, 83 quadrupole couplings of various elements lay typically 10% from the measured ones, and within 25% four times in five, though small ones can be far off."}, "notes": ["The gradients are for atoms at rest. Vzz is the tensor's principal value of largest size. A coupling is the size of eQVzz/h, for the isotope's tabulated quadrupole moment Q (Stone, IAEA, INDC(NDS)-0833, 2021).", "Spin–orbit coupling is left out, which can move the gradients at and beside In. In our tests it moved some heavy elements' by next to nothing, and Bi's in Bi₂Se₃ by over half."], "caution": "Some of these results are doubtful; see the notes after them.", "structure": {"cell": {"a": 11.975, "b": 5.058, "c": 8.227, "beta": 131.91}, "sites": [["Sr", "4i", 0.0507, 0, 0.3031], ["Mg", "4i", 0.3281, 0, 0.9043], ["In", "4i", 0.3402, 0, 0.294]], "relaxed_in": "r²SCAN", "starting_structure": "a calculated one from the Alexandria database"}, "values": {"sites": {"Sr": {"Vzz_1e21_V_per_m2": 2.64, "asymmetry": 0.54, "isotope": "87Sr", "quadrupole_coupling_size_MHz": 19.4, "highest_NQR_line_MHz": 3.16}, "Mg": {"Vzz_1e21_V_per_m2": 0.6, "asymmetry": 0.19, "isotope": "25Mg", "quadrupole_coupling_size_MHz": 2.87, "highest_NQR_line_MHz": 0.856}, "In": {"Vzz_1e21_V_per_m2": 6.35, "asymmetry": 0.98, "isotope": "115In", "quadrupole_coupling_size_MHz": 118, "highest_NQR_line_MHz": 18.1}}}, "ground_state": {"method": "r²SCAN", "program": "dft", "energy_above_hull_meV_per_atom": 39, "magnetic_order": "none"}, "notes_on_the_results": {"notes": ["By Löwdin's projections, In's p orbital along the axis of Vzz holds 0.87 electrons, and the two across it 1.00 each on average. These counts move charge from anions to cations, so they compare only between sites with like neighbours, and to about 0.03 electron. In our tests an imbalance of under 0.2 electron followed the gradient poorly.", "At Sr and Mg, a coarser mesh of k-points may change the gradient by up to a quarter, or by 0.04 × 10²¹ V/m² where it is small.", "Where the asymmetry is near 1, Vzz's sign and axis say little.", "The remaining notes are on the crystal's structure and ground state.", "The crystal lies 39 meV per atom above another structure of this formula, one built by analogy with a form of SrMgPt, in space group P4/nmm."]}, "run_times": {"this_property": ["r²SCAN single point with electric field gradients, 2 runs (6 atoms): 14 s (1,080 k-points) and 18 s (2,304 k-points) on 16 vCPUs (Intel Xeon).", "r²SCAN single point (6 atoms, 500 k-points): 30 s on 4 vCPUs (Intel Xeon).", "Together these used 11 vCPU-minutes."]}}